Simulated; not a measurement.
{"formula": "Ca5Sn", "space_group": "Cmmm", "property": "plasma frequency and Fermi velocity", "method": {"name": "r²SCAN", "program": "The DFT code and BoltzTraP2 26.3.1", "known_error": "In our tests on 28 metals, its plasma frequencies missed the measured ones by 13% in the median and were mostly too high, most of all in the magnets Fe and FeSn, at 1.7 and 2.6 times the measured."}, "notes": ["BoltzTraP2 interpolated the bands from 436 irreducible k-points. The sums over the Fermi surface are at 300 K, without spin–orbit coupling. The plasma frequency is Drude's, unscreened. All electrons are taken to have one mean free path λ, which isn't calculated. Correlations that make electrons heavier are left out."], "values": {"plasma_frequency_eV": 2.61, "rms_fermi_velocity_1e5_m_per_s": 3.98, "resistivity_times_mean_free_path_1e-16_ohm_m2": 31.0, "lowest_plasma_frequency_eV": 2.58, "highest_plasma_frequency_eV": 2.66, "resistivity_times_mean_free_path_along_best_axis_1e-16_ohm_m2": 26.8, "resistivity_times_mean_free_path_along_worst_axis_1e-16_ohm_m2": 33.7}, "structure": {"cell": {"a": 5.009, "b": 15.888, "c": 5.262}, "sites": [["Ca", "2a", 0, 0, 0], ["Ca", "4i", 0, 0.3389, 0], ["Ca", "4j", 0, 0.1482, 0.5], ["Sn", "2c", 0.5, 0, 0.5]], "relaxed_in": "r²SCAN", "starting_structure": "a calculated one from the Alexandria database"}, "ground_state": {"method": "r²SCAN", "program": "dft", "energy_above_hull_meV_per_atom": 87, "magnetic_order": "none"}, "notes_on_the_results": {"notes": ["The plasma frequency is 2.66 eV along b, 2.59 along c and 2.58 along a, with a root mean square of 2.61. On their own k-mesh, these sums have 0.58 states per eV and atom at the Fermi level.", "The resistivity times λ is 26.8 × 10⁻¹⁶ Ω m² along b, 33.4 along a and 33.7 along c, with a harmonic mean of 31.0."]}, "run_times": {"this_property": ["r²SCAN single point with band energies (6 atoms, 216 k-points, bands at 70 k-points): 18 s on 4 vCPUs (Intel Xeon).", "r²SCAN single point with band energies, 4 runs (6 atoms, 216 k-points): from 5 s (bands at 170 k-points) to 22 s (bands at 436 k-points) on 16 vCPUs, summing to 38 s.", "BoltzTraP2, band interpolation and Boltzmann transport, 3 runs (6 atoms, 5 bands): from 3 s (70 irreducible k-points) to 4 s (436 irreducible k-points) on 4 vCPUs (AMD EPYC), summing to 10 s.", "Together these used 12 vCPU-minutes."]}}